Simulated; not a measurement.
{"material": "amorphous Si₅₆Ge₄₄ oxide", "nominal_atomic_percent": {"Ge": 14.67, "O": 66.67, "Si": 18.67}, "how_its_cells_were_made": "The learned potential PET-MAD-S 1.6 cooled 6 melts of about 102 atoms (starting temperature 4000 to 4400 K) at 87 to 97 K/ps, with its pressure corrected to DFT's, to 45% of their starting temperature, and then to 300 K in a few ps. VASP, in r²SCAN+rVV10 without spin, then relaxed each glass's atoms and volume at 0 K. Springs kept the hot anions from pairing. So fast a quench leaves more disorder than a real glass has, and the composition may really crystallise or unmix.", "cell": "Number 3 of 6. One cell's values scatter about the glass's.", "atoms_in_the_cell": {"Ge": 15, "O": 68, "Si": 19}, "structure": {"method": "A learned potential's quench, last relaxed in r²SCAN+rVV10 by our DFT code.", "cubic_cell_side_angstrom": 11.597, "positions_angstrom": {"Ge": [[2.64, 0.22, 4.33], [6.79, 8.06, 11.42], [3.07, 5.52, 3.73], [6.04, 5.82, 4.06], [4.85, 4.0, 11.21], [0.03, 1.45, 3.09], [2.38, 9.29, 9.47], [7.06, 5.54, 9.64], [7.8, 0.29, 8.23], [6.13, 9.69, 6.61], [10.26, 3.86, 4.48], [0.94, 1.73, 0.3], [2.64, 6.5, 10.77], [8.37, 10.84, 10.88], [10.46, 10.19, 7.11]], "O": [[3.92, 3.46, 6.53], [2.76, 10.07, 7.96], [4.58, 6.18, 3.15], [7.86, 0.59, 9.94], [1.39, 8.48, 6.36], [3.91, 0.26, 3.18], [0.46, 10.86, 6.89], [7.51, 6.48, 3.4], [10.39, 4.36, 6.15], [6.48, 4.53, 10.99], [2.69, 10.44, 5.36], [5.89, 6.32, 5.71], [6.64, 10.6, 8.0], [0.01, 7.1, 1.67], [0.49, 2.54, 1.78], [0.17, 4.19, 8.48], [5.04, 0.58, 0.86], [5.03, 8.41, 7.06], [11.44, 0.36, 0.27], [6.75, 8.19, 1.57], [11.27, 2.44, 4.44], [6.41, 6.58, 8.37], [1.36, 3.76, 6.14], [9.89, 10.38, 10.2], [0.59, 6.15, 6.8], [6.61, 1.64, 4.57], [8.13, 11.13, 4.75], [10.5, 8.84, 8.26], [0.77, 9.74, 9.9], [10.78, 9.62, 1.36], [10.32, 0.38, 2.69], [8.59, 8.87, 3.47], [3.36, 9.92, 10.76], [2.76, 7.67, 0.51], [9.35, 11.49, 7.5], [9.14, 7.46, 1.4], [7.96, 4.33, 8.71], [5.5, 3.84, 8.41], [6.17, 4.1, 3.86], [4.06, 5.48, 10.73], [5.6, 10.89, 5.44], [0.34, 7.13, 4.31], [1.34, 5.34, 10.64], [10.77, 5.04, 3.28], [8.8, 11.32, 0.88], [4.06, 5.89, 7.59], [10.69, 7.96, 10.9], [3.09, 3.81, 4.1], [0.92, 2.73, 10.48], [1.2, 0.2, 3.37], [6.29, 11.08, 2.89], [2.57, 1.16, 0.46], [4.32, 3.24, 1.15], [2.53, 7.54, 9.36], [5.09, 8.0, 11.13], [7.75, 6.82, 10.64], [7.12, 3.78, 6.22], [8.66, 3.31, 4.12], [4.48, 2.39, 10.49], [7.51, 8.86, 5.9], [10.05, 9.5, 5.57], [7.22, 1.82, 7.71], [2.69, 6.45, 5.17], [1.75, 5.61, 2.62], [2.75, 3.95, 8.85], [7.2, 9.6, 10.75], [2.61, 1.56, 5.39], [4.33, 9.71, 1.58]], "Si": [[3.91, 8.85, 0.27], [1.26, 7.06, 5.65], [7.99, 7.74, 2.5], [0.28, 6.2, 2.98], [1.31, 4.05, 9.62], [8.59, 9.58, 4.91], [4.01, 4.3, 7.89], [10.57, 8.06, 0.93], [6.64, 0.03, 4.39], [0.21, 4.59, 6.91], [6.98, 3.41, 7.78], [1.82, 9.99, 6.64], [10.38, 11.2, 1.28], [2.71, 3.15, 5.52], [7.16, 3.16, 4.72], [4.88, 11.15, 2.1], [10.87, 9.16, 9.82], [4.07, 1.77, 0.36], [5.35, 6.8, 7.16]]}}, "density": {"method": "The volume that VASP's r²SCAN+rVV10 gave after the learned potential's quench.", "known_error": "It was 4% from the measured density (root mean square) in 45 oxide glasses and dense films.", "g_per_cm3": 2.89}, "thermal_conductivity": {"method": "Calculated by the harmonic theory of Allen and Feldman, in r²SCAN+rVV10 without spin, by our plane-wave PAW DFT code. That relaxed the cell's atoms again at its volume, to 0.003 eV/Å, and found its force constants by perturbation theory, at 500 eV and Γ. They were interpolated to 4×4×4 wavevectors, with the long-ranged forces of the Born charges. A mode's diffusivity sums its couplings to the others by the heat flux, and we gave that sum's delta function a Gaussian's standard deviation of 1.3 meV, which is four spacings of the lower half of the modes. The modes have Bose–Einstein statistics, and the structure is frozen at every temperature. Anharmonicity, the long free paths of sound waves, any electrons' heat and a film's interfaces are left out.", "known_error": "It usually reads low, and it failed its check on films. For about 55 bulk oxide glasses at room temperature, it gave a median 0.8 of the measured value, and 0.65 to 1.1 for eight in ten. About a quarter of those were measured as diffusivities, which we multiplied by our own heat capacities. For 19 oxide and nitride films the median was 0.8 too, but that range was 0.5 to 1.6, and it predicted the changes between one laboratory's films no better than assuming none. In–Zn and In–Ga–Zn oxides read 0.45 to 0.75, and no oxide of Hf or Zr could be checked. Other temperatures are nearly unchecked, and the cold values can be much lower still, as Si₃N₄'s was at 100 K.", "cautions": ["Some of these results are doubtful; see the notes after them."], "at_300_k_w_per_m_k": 0.67, "along_x_y_and_z_at_300_k_w_per_m_k": [0.577, 0.756, 0.676], "by_temperature_w_per_m_k": {"100 K": 0.413, "150 K": 0.523, "200 K": 0.59, "250 K": 0.636, "300 K": 0.67, "400 K": 0.717, "500 K": 0.747, "600 K": 0.766}, "notes_on_the_results": {"cautions": ["In this cell, some interpolated modes away from Γ are imaginary, and are left out."]}}, "dielectric_response": {"method": "Perturbation theory in r²SCAN+rVV10 by our DFT code, on a shifted 2×2×2 mesh, with the ions' part from the harmonic modes at Γ. One soft mode can dominate that part in a cell.", "known_error": "These weren't themselves checked against measurements. In 356 oxide cells both constants were a median 2% above those of a method in VASP, whose static constant erred by about 25% against measured oxides. That one was 1.6 to 1.8 times too high for five of nine films with much La or Zr, and only 0.4 to 0.6 of the four highest measured constants, those of Nb₂O₅, SrTa₂O₆, LaLuO₃ and a bismuth borate.", "electronic_dielectric_constant": 2.34, "static_dielectric_constant": 4.36, "mean_born_charges_e": {"Ge": 3.17, "O": -1.6, "Si": 3.24}}, "run_times": ["r²SCAN+rVV10 relaxation, perturbation theory with a field and Allen–Feldman sums in our DFT code (102 atoms): 567 s on 16 vCPUs (AMD EPYC)."]}